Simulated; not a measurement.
{"formula": "Sr4IrBi", "space_group": "C2/c", "property": "Mössbauer parameters", "of": {"nucleus": "193Ir"}, "method": {"name": "r²SCAN", "program": "dft", "known_error": "These runs use the DFT code's usual PAW data, as the ground state did."}, "notes": ["The hyperfine field rests on the calculated magnetic order, leaves out its orbital and dipolar parts, which can be as large, and isn't given as a value. It has hardly been tested at this nucleus, and may be several times off.", "Spin–orbit coupling is left out, which can move the gradients at and beside Ir and Bi. In our tests it moved some heavy elements' by next to nothing, and Bi's in Bi₂Se₃ by over half.", "The gradients are those of the magnetic state, whose order, uneven filling of the orbitals or slight distortion can give a site a gradient or an asymmetry that the structure's symmetry forbids.", "The remaining notes are on the crystal's structure and ground state.", "r²SCAN can give a metal moments that are too large, or that the real one lacks, and can choose the wrong order."], "caution": "The crystal's structure or ground state is in some doubt; see the notes after the results.", "structure": {"cell": {"a": 9.955, "b": 14.72, "c": 6.863, "beta": 119.2}, "sites": [["Sr", "8f", 0.1133, 0.167, 0.0777], ["Sr", "8f", 0.2225, 0.4391, 0.3101], ["Ir", "4e", 0, 0.9996, 0.25], ["Bi", "4e", 0, 0.6335, 0.25]], "relaxed_in": "r²SCAN", "starting_structure": "a calculated one from the Alexandria database"}, "values": {"sites": {"Ir": {"isomer_shift_mm_per_s": 1.53, "quadrupole_splitting_mm_per_s": -3.19, "Vzz_1e21_V_per_m2": -19.7, "asymmetry": 0.54, "Vzz_axis": "along c (towards a neighbouring Ir)", "contact_hyperfine_field_T": null}}}, "ground_state": {"method": "r²SCAN", "program": "dft", "energy_above_hull_meV_per_atom": 82, "magnetic_order": "ferromagnetic", "kind_of_order_is_decided_in_this_method": false}, "notes_on_the_results": {"notes": ["The parameters are for atoms at rest. Velocities are for the γ ray of 73 keV. The splitting has the sign of eQVzz, for the ground level's tabulated quadrupole moment Q of +751 mb (Stone, IAEA, INDC(NDS)-0833, 2021).", "At Ir the calculation gives a contact hyperfine field of +32.6 T, counted as positive along the crystal's net spin moment.", "The isomer shift is against Ir metal, from the density at the nucleus by a straight line that is fitted to the measured shifts of 7 sites. So few sites make the known error itself unsure, and five of them are complex ions, which we calculated in salts of our own choice.", "The remaining notes are on the crystal's structure and ground state.", "The magnetic order is undecided, since no order with opposed spins was tried."]}, "run_times": {"this_property": ["r²SCAN single point with electric field gradients (12 atoms, 420 k-points, spin-polarised): 4.2 min on 16 vCPUs (Intel Xeon).", "r²SCAN single point with electric field gradients on a coarser k-mesh as a check (12 atoms, 224 k-points, spin-polarised): 2.8 min on 16 vCPUs (Intel Xeon).", "Together these used 1.9 vCPU-hours."]}}